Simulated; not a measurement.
{"formula": "CsEuCr2O8", "space_group": "P-3m1", "property": "refractive index and optical absorption", "method": {"name": "r²SCAN by independent particles, moved to HSE06's gap, without excitons, local fields, phonons or spin–orbit coupling", "program": "dft", "known_error": "We have no test on magnets, and in our tests on 54 other crystals with direct gaps over 1.2 eV, it missed the refractive index measured below the gap by 3% on average."}, "notes": ["Spin–orbit coupling, which is left out, splits a partly filled f shell, and may change the gap and this spectrum markedly.", "The onsets share the error of HSE06's gap. We have no test on trivalent europium, whose empty 4f level may set the gap, and in our tests on three chalcogenides of divalent europium, whose gaps start from 4f levels, HSE06 was 1 to 1.5 eV narrower than the measured gap.", "The remaining notes are on the crystal's structure and ground state.", "r²SCAN puts Eu's filled 4f levels too high, which narrows the gap of a compound of divalent Eu or closes it, and its volume can be 5% too small. It also binds trivalent Eu too weakly, by about 0.6 eV for each Eu atom beyond its usual error, in our test against measurement.", "Beside the open 4f shell of trivalent Ce, Eu or Yb, the gap in r²SCAN usually opens at the 4f levels, and was 4 to 8 times too narrow in our tests on five oxides.", "r²SCAN can choose the wrong magnetic order, or give one to a crystal that really has none."], "caution": "Some of these results are doubtful; see the notes after them.", "structure": {"cell": {"a": 5.829, "c": 8.259}, "sites": [["Cs", "1a", 0, 0, 0], ["Eu", "1b", 0, 0, 0.5], ["Cr", "2d", "1/3", "2/3", 0.2635], ["O", "2d", "1/3", "2/3", 0.0702], ["O", "6i", 0.1786, 0.8214, 0.3287]], "relaxed_in": "r²SCAN", "starting_structure": "a guess, made by putting other elements into another crystal's structure, and relaxing or resizing it with learned potentials"}, "values": {"refractive_index_at_long_wavelengths": 1.79, "electronic_permittivity": 3.21, "refractive_index_at_589_nm": 1.84, "birefringence_at_long_wavelengths": 0.009, "birefringence_at_589_nm": 0.002, "abbe_number": 20, "onset_of_direct_absorption_at_1_per_μm_eV": 3.35, "onset_above_band_gap_eV": 0.0, "onset_of_direct_absorption_at_10_per_μm_eV": 3.51, "direct_absorption_at_589_nm_per_μm": 0, "efficiency_of_an_ideal_solar_cell_0.5_μm_thick_by_direct_absorption_percent": 1.9}, "ground_state": {"method": "r²SCAN", "program": "dft", "energy_above_hull_meV_per_atom": 0, "magnetic_order": "ferromagnetic", "kind_of_order_is_decided_in_this_method": false}, "notes_on_the_results": {"notes": ["Every transition is moved up by 2.62 eV, which makes the least direct gap 3.35 eV, as in HSE06. That is also its band gap.", "The transition across r²SCAN's least direct gap, at M, is forbidden or nearly so: its Kane energy 2|p|²/m is under 0.01 eV. The first transition at that point whose mean Kane energy is 1 eV or more lies 2.79 eV higher.", "Some polarisation reaches 1 per μm at 3.35 eV, and at 3.79 eV all of them do, a spread of 0.44 eV. By axis, it is first reached at 3.35 eV across c and 3.79 eV along c. In between, the strongest absorption falls back to 1.9 per μm, at 3.63 eV.", "Up to 10 eV, the mean ε₂, smoothed by 0.1 eV, has peaks of 1.1 at 3.8 eV, 5.6 at 6.2 eV, 5.7 at 7.7 eV and 4.2 at 9.3 eV.", "The shift exceeds the gap that it corrects, so the strength of the absorption near the edge is uncertain. Where that absorption is strong, the index is uncertain too, even at long wavelengths. In a magnet one shift for all transitions is crude, and those within an ion's own shell, which colour many such crystals, are missing. r²SCAN misplaces the f levels of Eu, so the transitions from or to them are unreliable.", "The remaining notes are on the crystal's structure and ground state.", "Its Eu has a moment of about 6 μB, which marks it as trivalent, or nearly so. The real trivalent ion has no moment in its ground state, since its orbital moment, which is left out here, cancels its spin. r²SCAN also puts its one empty majority-spin 4f level at or just above the Fermi level, which closes any real gap or makes it far too narrow.", "The magnetic order is undecided, since the lowest states are too close to rank with confidence."]}, "run_times": {"this_property": ["HSE06 single point with band energies (12 atoms, 36 k-points, bands at 3 k-points, spin-polarised): 35 s on 16 vCPUs (Intel Xeon).", "r²SCAN single point with independent-particle optics (12 atoms, 288 k-points, 123 bands, k·p interpolation between the k-points, spin-polarised): 33 s on 16 vCPUs (Intel Xeon).", "r²SCAN single point with independent-particle optics (12 atoms, 288 k-points, 1 k-point for the optics, 40 empty bands, spin-polarised): 40 s on 16 vCPUs (Intel Xeon).", "Together these used 29 vCPU-minutes."]}}